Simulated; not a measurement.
{"formula": "Ta2Fe3Ge", "space_group": "P6_3/mmc", "property": "a calculation that gave no result", "of": {"calculation": "magnetocrystalline anisotropy", "settings": {"functional": "r2SCAN", "self-consistent": false}}, "method": {"name": "magnetocrystalline anisotropy, for the crystal as relaxed in r²SCAN", "program": "dft"}, "notes": ["The remaining notes are on the crystal's structure and ground state.", "r²SCAN can give a metal moments that are too large, or that the real one lacks, and can choose the wrong order."], "structure": {"cell": {"a": 4.84, "c": 8.063}, "sites": [["Ta", "4f", "1/3", "2/3", 0.0649], ["Fe", "6h", 0.828, 0.656, 0.25], ["Ge", "2a", 0, 0, 0]], "relaxed_in": "r²SCAN", "starting_structure": "a calculated one, made by putting other elements into a structure from the Materials Project or the Crystallography Open Database and relaxing it with the learned potential PET-OMat"}, "ground_state": {"method": "r²SCAN", "program": "dft", "energy_above_hull_meV_per_atom": 0, "magnetic_order": "antiferromagnetic"}, "notes_on_the_results": {"notes": ["The anisotropy is not settled, since the finest k-mesh gives K = −1.02 MJ/m³, but only to within about 0.94. Spin–orbit coupling is added to the collinear state by second variation. In r²SCAN the spin moments within atomic spheres are Ta ±0.13, Fe ±2.28 μB. The finest k-mesh has 8,640 points, with 98 empty bands and a smearing of 0.1 eV."]}, "run_times": {"this_calculation": ["r²SCAN single point with force-theorem magnetic anisotropy, 2 runs (12 atoms, 320 k-points, spin-polarised): 2.0 min and 6.7 min (2,560-point k-mesh for the non-self-consistent bands) on 4 vCPUs.", "r²SCAN single point with force-theorem magnetic anisotropy (12 atoms, 320 k-points, 8,640-point k-mesh for the non-self-consistent bands, spin-polarised): 10 min on 16 vCPUs (Intel Xeon).", "pymatgen, Ewald sums of magnetic dipoles: 1 s on 4 vCPUs (AMD EPYC).", "Together these used 3.3 vCPU-hours."]}}